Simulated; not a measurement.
{"formula": "CrFe2Pt9", "space_group": "P4/mmm", "property": "altermagnetism and spin splitting", "method": {"name": "r²SCAN", "program": "dft", "known_error": "Its classing of a given order agreed with a second analysis for all 137 antiferromagnets in our tests, so it is as sure as the calculated order and structure."}, "notes": ["The values leave out spin–orbit coupling.", "The remaining notes are on the crystal's structure and ground state.", "r²SCAN can give a metal moments that are too large, or that the real one lacks, and can choose the wrong order."], "values": {"is_altermagnet": false, "largest_spin_moment_within_a_sphere_μB": 3.58}, "structure": {"cell": {"a": 3.899, "c": 11.62}, "sites": [["Cr", "1a", 0, 0, 0], ["Fe", "2g", 0, 0, 0.3331], ["Pt", "1c", 0.5, 0.5, 0], ["Pt", "2e", 0, 0.5, 0.5], ["Pt", "2h", 0.5, 0.5, 0.3345], ["Pt", "4i", 0, 0.5, 0.1694]], "relaxed_in": "r²SCAN", "starting_structure": "a calculated one from the Alexandria database"}, "ground_state": {"method": "r²SCAN", "program": "dft", "energy_above_hull_meV_per_atom": 0, "magnetic_order": "antiferromagnetic"}, "notes_on_the_results": {"notes": ["In the calculated order, spins are parallel out to 3.88 Å, and opposed in all of the Cr–Cr pairs at 3.90 Å and in all of the Fe–Fe pairs at 3.90 Å. The real crystal's pattern can be another.", "It isn't an altermagnet, since a translation takes one spin's atoms to the other's, which makes the two spins' bands the same at every k-point. None of the orders that were searched is one."]}}